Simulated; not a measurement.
{"formula": "Co2GaSe4", "space_group": "Fd-3m", "property": "relaxed structure and formation energy", "method": {"name": "r²SCAN", "program": "dft", "known_error": "On magnetic metals in our tests, it missed measured formation enthalpies by 0.08 eV per atom and volumes by 2% on average. Its competing phases and elements may have used any of our builds. Put on one zero, their energies agreed within 0.13 meV per atom in nine of ten, but about one magnetic run in fifty ended in another state."}, "notes": ["A learned potential took the relaxation's first steps, and DFT finished it. No distortion of lower symmetry was looked for, except any that an order of spins or orbitals brings, so the crystal may be unstable against one.", "The hull is built from a list of measured and predicted phases of these elements, in the same method. Most of those were relaxed by a learned potential and then loosely by DFT, which in a few left the potential's cell as it was.", "In our tests the cohesive energies of 22 transition metals missed by 0.4 eV per atom on average, and a compound carries its elements' errors in proportion.", "The states at the Fermi level are averaged over about 0.1 eV.", "Our list of phases has no other structure of this formula, so none was compared.", "Without a U, r²SCAN can turn an insulating sulfide or selenide with moments into a metal, as r²SCAN did GaV₄S₈ in our tests, though most such metals had no gap in HSE06 either.", "r²SCAN can give a metal moments that are too large, or that the real one lacks, and can choose the wrong order."], "structure": {"origin_choice": 2, "cell": {"a": 10.204}, "sites": [["Co", "16c", 0, 0, 0], ["Ga", "8b", 0.375, 0.375, 0.375], ["Se", "32e", 0.2358, 0.2358, 0.2358]], "relaxed_in": "r²SCAN", "before_relaxation": {"source": "a calculated one from the Alexandria database", "space_group": "Fd-3m", "origin_choice": 2, "cell": {"a": 10.318}, "sites": [["Co", "16c", 0, 0, 0], ["Ga", "8b", 0.375, 0.375, 0.375], ["Se", "32e", 0.2324, 0.2324, 0.2324]]}}, "values": {"formation_energy_eV_per_atom": -0.419, "energy_above_hull_meV_per_atom": 55, "cohesive_energy_eV_per_atom": 3.62, "band_gap_eV": 0.0, "states_at_fermi_level_per_eV_per_atom": 0.26, "unenhanced_sommerfeld_coefficient_mJ_per_K2_per_mol_of_atoms": 0.62, "density_g_per_cm3": 6.3, "volume_Å3_per_atom": 18.97, "magnetic_order": "ferromagnetic", "kind_of_order_is_decided_in_this_method": true, "net_moment_μB_per_formula_unit": 1.0, "dimensions_of_bonding": 3, "is_polar": false, "nearest_neighbours_Å": {"Co–Se": 2.42, "Ga–Se": 2.46}, "neighbours": {"Co": "6 Se at 2.42 Å [CoSe₆ octahedron, angles 83 to 97°]", "Ga": "4 Se at 2.46 Å [GaSe₄ tetrahedron]", "Se": "3 Co at 2.42 Å and 1 Ga at 2.46 Å"}, "shortest_distances_of_other_pairs_Å": {"Co–Co": 3.61}, "lowest_mixture_of_other_formulas": [{"formula": "Co3Se4", "space_group": "Fd-3m", "share_of_atoms": 0.5, "formation_energy_eV_per_atom": -0.339, "structure_is_from": "the Materials Project"}, {"formula": "CoGa2Se4", "space_group": "I-4", "share_of_atoms": 0.5, "formation_energy_eV_per_atom": -0.609, "structure_is_by_analogy": true}], "energy_above_that_mixture_meV_per_atom": 55}, "notes_on_the_results": {"notes": ["Through its 6 Se, Co shares edges with 6 Co, and corners with 6 Ga. Through its 4 Se, Ga shares corners with 12 Co.", "The formation energy is relative to ferromagnetic fcc Co (lower in r²SCAN than its usual form), α-Ga and trigonal Se.", "Its electrons could fill whole bands, but these overlap the next by at least 1.09 eV."]}, "run_times": {"relaxation_and_ground_state": ["The learned potential PET-OMat, first guess at the structure, which DFT may not use (14 atoms): 9 s on 4 vCPUs (AMD EPYC).", "r²SCAN single point, 8 runs (14 atoms): from 6 s (5×5×5 k-mesh, light settings) to 23 s (7×7×7 k-mesh, spin-polarised) on 4 vCPUs (AMD EPYC), summing to 1.8 min.", "r²SCAN single point, 7 runs (spin-polarised): from 13 s (14 atoms, 5×5×5 k-mesh, light settings) to 23 s (28 atoms, 64 k-points, light settings) on 16 vCPUs (AMD EPYC), summing to 2.2 min.", "r²SCAN relaxation, 2 runs (14 atoms, 5×5×5 k-mesh, spin-polarised): 7 s (4 steps) and 22 s (5 steps) on 16 vCPUs.", "r²SCAN single point with band energies, 2 runs (14 atoms, 7×7×7 k-mesh, spin-polarised): 10 s (bands at 9 k-points) and 17 s (bands at 47 k-points) on 16 vCPUs (AMD EPYC).", "Together these used 58 vCPU-minutes."]}}